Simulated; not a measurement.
{"film": "amorphous In–Ga oxide (In:Ga = 1:5)", "defect": "an oxygen vacancy", "series": "Oxygen vacancies in amorphous In–Ga oxide (In:Ga = 1:5), from site to site", "method": "Plane-wave PAW DFT in our DFT code, at the one k-point (¼, ¼, ¼) and at the film's own fixed lattice. r²SCAN found the structures, with the middle of a smooth cutoff at 330 eV in the searches and then at 540 eV. HSE06, DD-PBE0 and HISS are single points at those structures, at 510 eV. DD-PBE0 has 1/ε∞ = 0.298 of exact exchange, by the film's calculated ε∞, and HISS is a double range-separated hybrid. An even number of electrons was relaxed without spin, and then tested for a lower magnetic state in r²SCAN, but in the hybrids only at saddles with a narrow gap. \"HSE06, relaxed\" is no single point, but has each structure converged again in HSE06. At each charge DFT relaxed starting structures about the site, and for a full shell that stayed there a learned potential proposed more. The lowest form at the site was taken, which needn't be the lowest in the cell. Where hops were searched, it then settled, step by step, into any lower minimum that it reaches with its electrons kept, either over less than 0.2 eV or, if that minimum is no hop away, by a way no higher than its lowest hop. Values are for the settled form unless they say otherwise. A vacancy lies at that O site of the perfect film which is left over when all O are matched to those by the least movement, so it can move while trapped electrons stay on some of the same metals. An ionised one often settles at another site, and its main level then includes that move. Annealing, which wasn't done, would let an ionised one find lower sites and the glass close up further about it, and so raise its levels. A formation energy has the Fermi level at the conduction edge, counts O from ½O₂ and H from ½H₂ at rest, and has Kumagai and Oba's correction for a charge's images. A level (q/q′) is the Fermi level at which those charges tie. Levels are counted from the same method's conduction edge in the perfect cell, with its atoms at rest, so a negative one is in the gap and a positive one in the band. That edge is at Γ, from a 2×2×2 mesh. Electrons that spread over more than a quarter of the atoms are the band's, and give no value. Atoms' shares and charges, lengths and harmonic wavenumbers are r²SCAN's. A free energy adds the ideal gas and three modes for each atom that comes or goes, and no other change in the film's vibrations or edges. To see whether the glass itself had relaxed, each full shell's form was undone, with any missing O put back in the best of up to 25 holes. A form one hop away wasn't, and may include such a gain. It's the end of one of the lowest few hops, and others may end lower. In, Ga and Zn count as bonded to O within 2.65, 2.35 and 2.5 Å, and to H within 2.45, 2.2 and 2.25. A bond to O is broken or made if it passes that by 0.15 Å on both sides. Coordinates are in Å from the O, the vacant site, the H or the middle of two H.", "film's_making": "The film is modelled by 8 cubic, periodic and stoichiometric cells of 180 atoms, with no surface and no hydrogen of their own. A learned potential cooled each from a melt, at 10 K/ps from 1,900 to 700 K, at no pressure. r²SCAN relaxed the cells to zero pressure, though a cube keeps a shear stress of about 1 GPa, and aged them: it put a vacancy (neutral, and +2) or a proton at each O, or a hydride beside each metal atom, relaxed, undid that and relaxed again, and kept any form that was over 0.04 eV lower with no O–O or metal–metal bond. A wider search can still find lower ones. A sputtered or ALD film isn't made so, and its structure may differ.", "known_errors": "At 34 sites r²SCAN's search was repeated with twice the effort and another seed. Of their 60 forms, 49 kept their energy within 0.05 eV. Seven came out lower, by up to 0.4 eV (about 30% of r²SCAN's gap), and four higher, by up to 0.75. Forms in five compositions were relaxed again in cells eight times as large, in r²SCAN at the lower cutoff and with no new search. Some bare vacancies then gave their electrons to the band, and fell by 0.4 to 1.5 eV (30% of r²SCAN's gap or more), so the small cell can hold forms that a film wouldn't. They were all three neutral ones whose filled level lay within 0.3 eV of the conduction edge, three of 13 from there to 0.7, and seven of nine at +1 within 0.6, but none of 13 deeper forms. With electrons kept at the defect, 39 levels moved by 0.05 eV (root mean square; 4% of that gap), and 81 formation energies by 0.06, but 20 others, in which more than five atoms move over 0.5 Å, by 0.18 (15%). At the same structures, 16 r²SCAN levels differed in VASP by 0.04 eV, and 40 formation energies by 0.07 (root mean squares; 3 and 5% of the gap). From each method's conduction edge, 29 levels lay on average 0.57 eV higher in r²SCAN than in the RPA with G₀W₀'s edge, and 0.40 higher in HSE06 (19 and 14% of G₀W₀'s gap). DD-PBE0's and HISS's differed from the RPA's by 2 and 5% of it (root mean squares), though their gaps are 17% wider. Where the ionised vacancy barely stays at its site, how far it settles depends on the search. ", "lab_check": "We found no measured thermodynamic level or formation energy of this defect in an amorphous film, so those and their trends with composition are unchecked. In crystalline ZnO, each method makes the vacancy deep, with no stable +1 charge, as is observed. Its filled level's depth there was 32% (1.0 eV) less than its absorption peak's energy in HSE06, which misses our bar of 0.8 eV, and 9 to 11% less in DD-PBE0 and HISS. With no bar set, 53 neutral vacancies' filled levels in amorphous InGaZnO₄ were compared with the mean optical depths of states in two sorts of transistor, which were put down to vacancies only by comparison with DFT. On average HSE06's were 17 and 31% too shallow, DD-PBE0's 36 and 13% too deep, and HISS's within 15%. HSE06's gap of amorphous InGaZnO₄ is 21% under measured ones, and DD-PBE0's and HISS's are 8 to 9% over.", "cell": {"atoms": "In12 Ga60 O108", "side_Å": 13.13, "film's_density_g/cm³": 5.5}, "site": "cell 6, site 141 (InGa2), an O that was chosen at random, apart from its cell's others", "that_O_in_the_perfect_film": {"its_metals_(and_how_many_O_each_has)": "Ga at 1.84 Å (5 O), Ga at 1.87 Å (4 O), In at 2.09 Å (5 O)", "Bader_charge_e": -1.3, "electron's_potential_energy_over_the_mean_at_O_eV": -0.05, "atoms_within_3.5_Å_xyz": "O 0.00 0.00 0.00; Ga 0.49 1.73 -0.39; Ga 1.17 -1.33 0.61; In -1.95 -0.14 0.72; O 2.25 -0.27 1.55; O -0.90 2.51 0.97; O -2.55 -0.31 -1.34; O -0.88 2.23 -1.72; O 1.68 -2.22 -0.98; O -1.46 0.38 2.67; O 0.25 -2.73 1.43; O 1.88 1.85 -1.76; O -1.17 -2.97 -0.97; O 1.69 2.89 0.55; Ga -2.12 1.04 -2.51; Ga -0.62 2.01 2.76"}, "cell's_gap_eV": {"r²SCAN": 1.68, "HSE06": 2.79, "DD-PBE0": 3.98, "HISS": 3.78, "HSE06, relaxed": 2.84}, "calculated_static_permittivity_in_the_correction": 11.8, "charges": [{"charge": "+2", "starting_structures": "29, of which 4 went to another place or bonding", "film's_change": {"furthest_move": "In by 1.55 Å", "move_over_0.5_Å": "1 In, 12 O and 5 Ga", "bonds_broken": "1 In–O and 4 Ga–O", "bonds_made": "4 In–O and 6 Ga–O"}, "atoms_within_3.5_Å_xyz": "Ga 1.33 1.54 0.28; O 1.90 -0.05 1.13; Ga 1.49 -1.82 0.68; In -2.11 1.30 0.19; O -1.53 0.54 1.98; O -0.29 2.44 0.79; O -2.42 -0.23 -1.31; O 1.58 -2.17 -1.13; O 1.90 1.72 -1.51; O -1.26 2.20 -1.69; O 0.24 -2.84 1.44; O -1.24 -3.03 -0.96", "formation_energy_eV": {"r²SCAN": 4.8, "HSE06": 5.24, "DD-PBE0": 6.32, "HISS": 6.39, "HSE06, relaxed": 5.29}, "of_which_the_images'_correction_in_r²SCAN_eV": 0.43, "a_lower_form_one_hop_away": {"hop": "the vacancy moves", "barrier_in_r²SCAN_eV": 0.41, "formation_energy_eV": {"r²SCAN": 2.24, "HSE06": 2.55, "DD-PBE0": 3.58, "HISS": 3.51, "HSE06, relaxed": 2.62}}}, {"charge": "+1", "starting_structures": "5, of which 1 gave electrons to the conduction band", "trapped_electrons": {"of_the_highest_filled_level": "In with 4 O has 27% (and gains 0.42 e), Ga with 4 O has 10% (and gains 0.15 e)", "closest_of_those_metals": "In–Ga at 3.43 Å, against 3.27 in the perfect film"}, "film's_change": {"furthest_move": "In by 1.97 Å", "move_over_0.5_Å": "1 In, 9 O and 2 Ga", "bonds_broken": "3 In–O and 2 Ga–O", "bonds_made": "3 In–O and 5 Ga–O"}, "trapped_electrons'_Kohn–Sham_level_eV": {"r²SCAN": -0.65, "HSE06": -1.13, "DD-PBE0": -2.13, "HISS": -1.59, "HSE06, relaxed": -1.21}, "formation_energy_eV": {"r²SCAN": 4.29, "HSE06": 4.39, "DD-PBE0": 4.97, "HISS": 5.17, "HSE06, relaxed": 4.42}, "of_which_the_images'_correction_in_r²SCAN_eV": 0.14}, {"charge": "0", "starting_structures": "28, of which 1 gave electrons to the conduction band", "trapped_electrons": {"of_the_highest_filled_level": "Ga with 4 O has 20% (and gains 0.58 e), In with 4 O has 20% (and gains 0.54 e)", "closest_of_those_metals": "Ga–In at 2.86 Å, against 3.27 in the perfect film"}, "film's_change": {"furthest_move": "In by 1.98 Å", "move_over_0.5_Å": "1 In, 7 O and 2 Ga", "bonds_broken": "4 In–O and 2 Ga–O", "bonds_made": "3 In–O and 5 Ga–O"}, "atoms_within_3.5_Å_xyz": "Ga 0.95 1.07 0.05; In -1.58 -0.14 0.59; O 2.01 -0.16 1.27; Ga 1.63 -1.91 0.74; O 2.03 0.96 -1.61; O -0.56 2.51 1.04; O 1.46 -2.10 -1.09; O -2.49 -0.39 -1.39; O -1.08 2.14 -1.73; O -1.42 0.34 2.66; O 0.34 -2.96 1.44; O 2.02 2.60 0.52; Ga -0.59 1.97 2.80", "trapped_electrons'_Kohn–Sham_level_eV": {"r²SCAN": -0.94, "HSE06": -1.55, "DD-PBE0": -2.56, "HISS": -2.05, "HSE06, relaxed": -1.67}, "formation_energy_eV": {"r²SCAN": 3.93, "HSE06": 3.74, "DD-PBE0": 3.84, "HISS": 4.2, "HSE06, relaxed": 3.74}, "a_lower_form_one_hop_away": {"hop": "the vacancy moves", "barrier_in_r²SCAN_eV": 1.45, "formation_energy_eV": {"r²SCAN": 3.16, "HSE06": 2.98, "DD-PBE0": 3.04, "HISS": 3.28, "HSE06, relaxed": 2.98}}}], "level_(+2/0)_from_the_conduction_edge_eV": {"r²SCAN": -0.43, "HSE06": -0.75, "DD-PBE0": -1.24, "HISS": -1.1, "HSE06, relaxed": -0.78}, "that_level_with_the_lower_forms_one_hop_away_eV": {"r²SCAN": 0.46, "HSE06": 0.21, "DD-PBE0": -0.27, "HISS": -0.11, "HSE06, relaxed": 0.18}, "stable_charge_at_the_conduction_edge,_before_any_hop": {"r²SCAN": "0", "HSE06": "0", "DD-PBE0": "0", "HISS": "0", "HSE06, relaxed": "0"}, "those_methods_agree_on_it": true, "levels_with_every_charge_at_the_chosen_site_eV": {"(+2/+1)": {"r²SCAN": -0.51, "HSE06": -0.85, "DD-PBE0": -1.35, "HISS": -1.22, "HSE06, relaxed": -0.87}, "(+1/0)": {"r²SCAN": -0.36, "HSE06": -0.65, "DD-PBE0": -1.13, "HISS": -0.97, "HSE06, relaxed": -0.69}}, "correlation_energy_U_there,_the_second_electron's_level_less_the_first's_eV": {"r²SCAN": 0.15, "HSE06": 0.2, "DD-PBE0": 0.21, "HISS": 0.25, "HSE06, relaxed": 0.18}, "notes": ["At charge +2, the film doesn't go back once the defect is undone, but in r²SCAN stays 0.49 eV over where it began.", "At charge 0, the film doesn't go back once the defect is undone, but in r²SCAN stays 0.18 eV over where it began.", "In r²SCAN, HSE06 and relaxed HSE06, the other charge is the stable one after that hop."], "note_on_the_runs": "A run of rough relaxations has up to four, with the time of all and the steps of the longest.", "run_times": ["rough r²SCAN relaxations of a search, in our DFT code, 32 runs (179 to 180 atoms): 87 to 2,520 s each on 4 vCPUs (AMD EPYC, Intel Xeon).", "relaxations with a learned potential, and not DFT, 2 runs (179 atoms): 8 s each on one shared H100.", "rough r²SCAN relaxations of a search, in our DFT code (180 atoms): 114 s on 8 vCPUs (AMD EPYC 9755).", "rough r²SCAN relaxations of a search, in our DFT code, 11 runs (179 to 180 atoms): 9 to 34 s each on one H100.", "r²SCAN relaxation and single point, in our DFT code, 5 runs (179 to 180 atoms): 12 to 21 s each on one H100.", "single points in HSE06, DD-PBE0, HISS, with the search for lower states, in our DFT code, 4 runs (179 to 180 atoms): 38 to 171 s each on one H100.", "HSE06 relaxation and single point, in our DFT code, 4 runs (179 to 180 atoms): 21 to 58 s each on one H100.", "the molecule O₂ in each method, in our DFT code (2 atoms): 52 s on one H200.", "r²SCAN force constants by finite differences, in our DFT code (180 atoms): 498 s on 8 vCPUs (AMD EPYC 9755).", "r²SCAN relaxation and single point, in our DFT code (180 atoms): 288 s on 8 vCPUs (Intel Xeon).", "single points in r²SCAN, HSE06, DD-PBE0, HISS, with the search for lower states, in our DFT code (180 atoms): 153 s on one H100.", "single points in HSE06, with the search for lower states, in our DFT code (180 atoms): 43 s on one H100."]}